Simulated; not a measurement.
{"formula": "Rb3Pm3PaS8", "space_group": "R-3m", "property": "orbital make-up of the electronic states", "method": {"name": "r²SCAN+rVV10, with Löwdin's projections of the states", "program": "our DFT code", "known_error": "In our tests on 61 crystals, our DFT code and VASP agreed within 0.05 eV on a centre and 1 point on a share nine times in ten, but another choice of orbitals often changes a share by 10 to 60% of itself, and typically moves a centre by 0.1 eV, or by 0.3 for an early metal's d and 0.7 for a metal's p."}, "notes": ["Our DFT code projects the states on free atoms' orbitals, made orthogonal by Löwdin's method, and our own script averages over energy, so counts and shares are approximate.", "A shell's centre is the mean energy of the middle 80% of its filled states, over all its element's atoms, and its marks are the means around their 10% and 90% points. Its count includes its share of the bonds, so a formally empty shell has one too.", "Energies are from the valence-band top, and states are counted down to −12 eV, or −17 for Rb 4p, Pm 5d, Pa 6d and S 3p. A shell may have gaps between its marks, so its centre is a mean and needn't be a level. Weight in a distant band can pull a mark far out, and the centre too.", "In reality the 5f states of Pa are much changed by spin–orbit coupling and by correlation, which are left out, so their figures are only a rough guide.", "The shares of the highest filled and the lowest empty state are means over any states that are degenerate with them. Those within 0.3 eV can differ, since a flatter band nearby can outweigh that state.", "The rest of the states lies in shells that aren't named, such as most elements' outer s, or in no orbital, as between the atoms. Most metals' empty p shells aren't projected on, so their neighbours' counts and shares take in part of that weight.", "The d shells of Pm and Pa are wide enough to take in part of the neighbours' states, so their weight in the filled states can be too high.", "These states are calculated without spin–orbit coupling, which would split Rb 4p.", "The remaining notes are on the crystal's structure and ground state.", "Few compounds of Pa have been made, so a missing competing phase is likelier than usual.", "Pm is calculated as trivalent, with its 4f electrons held in the core, so their moment and levels are left out. Its PAW file is pslibrary's, regenerated with an added f projector that was set by agreement with VASP.", "A partly filled 5f shell has several states in r²SCAN, and a calculation can end in one that is up to 0.1 eV per atom above the lowest, with another gap and another ranking of the magnetic orders.", "r²SCAN puts the filled 5f levels of protactinium too high and the empty ones too low, so the real gap may be much wider than r²SCAN's.", "The ground state's values with spin–orbit coupling are our DFT code's without it, plus the changes that VASP finds in r²SCAN, since our DFT code can't add it with our PAW files that hold 4f electrons in the core.", "r²SCAN+rVV10 can choose the wrong magnetic order, or give one to a crystal that really has none."], "caution": "The crystal's structure or ground state is in some doubt; see the notes after the results.", "structure": {"cell": {"a": 8.255, "c": 23.136}, "sites": [["Rb", "9d", 0.5, 0, 0.5], ["Pm", "9e", 0.5, 0, 0], ["Pa", "3a", 0, 0, 0], ["S", "6c", 0, 0, 0.2677], ["S", "18h", 0.162, 0.838, 0.064]], "relaxed_in": "r²SCAN+rVV10", "starting_structure": "a calculated one from the Alexandria database"}, "values": {"filled_shells": {"Rb 4p": {"electrons_per_atom": 6.0, "centre_eV": -12.03, "lower_mark_eV": -12.5, "upper_mark_eV": -11.8}, "Pm 5d": {"electrons_per_atom": 1.8, "centre_eV": null, "lower_mark_eV": null, "upper_mark_eV": -3.1}, "Pa 6d": {"electrons_per_atom": 2.4, "centre_eV": null, "lower_mark_eV": null, "upper_mark_eV": -3.4}, "Pa 5f": {"electrons_per_atom": 1.8, "centre_eV": -1.31, "lower_mark_eV": -3.4, "upper_mark_eV": 0.0}, "S 3p": {"electrons_per_atom": 4.8, "centre_eV": -3.43, "lower_mark_eV": -4.4, "upper_mark_eV": -2.6}}, "shares_within_0.3_eV_of_the_valence_band_top_percent": {"Pa 5f": 95, "Pm 5d": 3, "S 3p": 1, "the rest": 1}, "shares_within_0.3_eV_of_the_conduction_band_bottom_percent": {"Pm 5d": 46, "Pa 5f": 20, "Pa 6d": 14, "S 3p": 9, "the rest": 11}, "shares_of_the_highest_filled_state_percent": {"Pa 5f": 99}, "shares_of_the_lowest_empty_state_percent": {"Pm 5d": 51, "Pa 6d": 23, "S 3p": 10, "the rest": 15}, "other_spins_edge_below_the_valence_band_top_eV": 2.28, "other_spins_edge_above_the_conduction_band_bottom_eV": 0.08, "top_and_bottom_have_opposite_spins": false}, "ground_state": {"method": "r²SCAN+rVV10", "program": "our DFT code", "energy_above_hull_meV_per_atom": 13, "magnetic_order_without_4f_moments": "ferromagnetic", "kind_of_order_is_decided_in_this_method": false}, "notes_on_the_results": {"notes": ["Part of Pm 5d lies far down, among the s bands, which pull its lower mark down to −12.6 eV, and can pull its centre too, which comes out at −4.62 eV, so neither is given as a value.", "Part of Pa 6d lies far down, among the s bands, which pull its lower mark down to −13.4 eV, and can pull its centre too, which comes out at −5.58 eV, so neither is given as a value.", "The highest energy at which Rb 4p holds most of the states is −11.61 eV, and the next band begins 6.55 eV above that.", "The remaining notes are on the crystal's structure and ground state.", "The ground state's moments on protactinium are the spins alone, without the orbital moments that spin–orbit coupling brings. The real moments on protactinium, and their order, may be quite different, or they may vanish.", "The magnetic order is undecided, since the lowest states are too close to rank with confidence. The spins lie 8.3 Å or more apart and hardly couple, so they would be paramagnetic at all but the lowest temperatures.", "The gap depends on the order: in r²SCAN+rVV10 and on the same k-points, another state, with opposed spins and no net moment, has a gap that is 0.06 eV wider.", "The ground state's band edges weren't searched for again with spin–orbit coupling, so its gap with that may be too wide."]}, "run_times": {"this_property": ["Our DFT code, r²SCAN+rVV10 single point with density of states (15 atoms, 5×5×5 k-mesh, 8×8×8 k-mesh for the density of states, spin-polarised): 2.0 min on 16 vCPUs (Intel Xeon)."]}}